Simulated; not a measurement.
{"formula": "NaFeCl3", "space_group": "P2_1/m", "property": "magnetic ground state among collinear orders", "method": {"name": "r²SCAN+U+rVV10 (U = 2.5 eV on Fe)", "program": "dft", "known_error": "On oxides and halides with a U in our tests, it told rightly whether a magnet has a net moment or is an antiferromagnet in 158 of 184, missed measured ordered moments by 0.3 μB on average, and gave an order to 10 of 11 that really have none. Its competing phases and elements may have used any of our builds. Put on one zero, their energies agreed within 0.13 meV per atom in nine of ten, but about one magnetic run in fifty ended in another state."}, "notes": ["The moments are spins alone, and a site's is that within a sphere whose radius is about 0.4 of its atom's shortest bond.", "A label such as Cl3 counts that element's sites, in the structure's order.", "In our tests on five chlorides and bromides, the gap in r²SCAN with a U was up to 1.5 eV too narrow."], "caution": "Some of these results are doubtful; see the notes after them.", "structure": {"cell": {"a": 6.912, "b": 3.764, "c": 8.876, "beta": 103.04}, "sites": [["Na", "2e", 0.2224, 0.25, 0.4486], ["Fe", "2e", 0.3579, 0.25, 0.84], ["Cl", "2e", 0.0251, 0.25, 0.6955], ["Cl", "2e", 0.5579, 0.25, 0.3341], ["Cl", "2e", 0.7024, 0.25, 0.9857]], "relaxed_in": "r²SCAN+U+rVV10 (U = 2.5 eV on Fe)", "starting_structure": "a calculated one from the Alexandria database"}, "values": {"magnetic_order": "antiferromagnetic", "kind_of_order_is_decided_in_this_method": false, "net_moment_μB_per_formula_unit": 0.0, "site_moments_μB": {"Fe": [3.57, -3.57], "Cl3": [0.09, -0.09], "Cl1": [0.04, -0.04], "Cl2": [0.05, -0.05]}, "list_of_orders": [{"order": "the ground state's order (spins opposed in none of the Fe–Fe pairs at 3.60 Å, none at 6.51 Å and all at 7.01 Å)", "energy_meV_per_magnetic_atom": -0.5}, {"order": "spins opposed in none of the Fe–Fe pairs at 3.60 Å, all at 6.51 Å and all at 7.01 Å", "energy_meV_per_magnetic_atom": -0.4}, {"order": "spins opposed in none of the Fe–Fe pairs at 3.60 Å, all at 6.51 Å and none at 7.01 Å", "energy_meV_per_magnetic_atom": -0.3}, {"order": "parallel spins", "energy_meV_per_magnetic_atom": 0}, {"order": "spins opposed in all of the Fe–Fe pairs at 3.60 Å, all at 6.51 Å and all at 7.01 Å", "energy_meV_per_magnetic_atom": 2.3}]}, "ground_state": {"method": "r²SCAN+U+rVV10", "program": "dft", "energy_above_hull_meV_per_atom": 27}, "notes_on_the_results": {"notes": ["By their coarse meshes of k-points, the list's energies can be several meV off.", "The crystal's relaxation moved far from the starting structure.", "The crystal's relaxation began in space group P-1 with 10 atoms in the primitive cell, and ended within 0.03 Å of the higher symmetry of space group P2_1/m.", "Another structure of this formula, one built by analogy in space group R-3, lies 13 meV per atom below the crystal.", "The magnetic order is undecided, since the lowest states are too close to rank with confidence. One of them has a net moment of 4.0 μB per formula unit, and the values are for another. Spins are parallel out to 6.91 Å, and opposed in all of the Fe–Fe pairs at 7.01 Å and in all at 7.14 Å. The spins form (001) layers 2.8 to 5.9 Å apart, two up and two down.", "This is the lowest state found from 17 collinear starts. The list's distances and energies, per Fe, are from rougher runs with fewer k-points, on the structure relaxed from parallel spins. With the two compared states relaxed and with the full k-points, this state lies 0.5 meV per Fe below parallel spins. In the rougher runs, an opposed order at +2.3 meV per Fe has a gap in r²SCAN+U+rVV10 that is 0.21 eV wider than parallel spins'. The list leaves out further states, from +2.2 up.", "The electrons with a U may settle in several states, and this is the lowest that a search found in this cell."]}}